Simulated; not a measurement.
{"formula": "Sc6Pd7Al16", "space_group": "Fm-3m", "property": "Bader charges", "method": {"name": "r²SCAN, with Bader's analysis of the density", "program": "our DFT code", "known_error": "In our tests on over 100 crystals, our DFT code's and VASP's mean charges of an element differed by 0.01 e in the median, and by about 0.3 e at most, in perchlorates, where our DFT code's match a calculation with all the electrons."}, "notes": ["Sites are numbered by element in the order of the structure's list, and are given only where an element's atoms differ by 0.05 e or more.", "A Bader charge is not an oxidation state: in a salt it's usually smaller, and in an alloy it also counts how the atoms share the space.", "Our own script averages the atoms' charges, and gives any maximum of the density on a bond between two like atoms of a non-metal or metalloid to those atoms.", "Electrons between the atoms, as in an electride, count as an atom's unless the density has a maximum there."], "caution": "The crystal's structure or ground state is in some doubt; see the notes after the results.", "values": {"mean_charges_e": {"Sc": 1.35, "Pd": -3.54, "Al": 1.05}, "charges_of_unlike_sites_e": {"Pd1": -3.44, "Pd2": -3.56, "Al1": 1.23, "Al2": 0.86}, "mean_basin_volumes_Å3": {"Sc": 13.2, "Pd": 31.1, "Al": 11.3}}, "structure": {"cell": {"a": 12.408}, "sites": [["Sc", "24e", 0.308, 0, 0], ["Pd", "4a", 0, 0, 0], ["Pd", "24d", 0, 0.25, 0.25], ["Al", "32f", 0.1202, 0.1202, 0.1202], ["Al", "32f", 0.3327, 0.3327, 0.3327]], "relaxed_in": "r²SCAN", "starting_structure": "a calculated one from the Materials Project"}, "ground_state": {"method": "r²SCAN", "program": "our DFT code", "energy_above_hull_meV_per_atom": 6, "magnetic_order": "ferromagnetic", "kind_of_order_is_decided_in_this_method": false}, "notes_on_the_results": {"notes": ["The remaining notes are on the crystal's structure and ground state.", "The magnetic order is undecided, since the lowest states are too close to rank with confidence. DFT often gives a metal weak moments that the real one lacks, so this one's may not be real."]}, "run_times": {"this_property": ["Our DFT code, r²SCAN single point with Bader charges (29 atoms, 6×6×6 k-mesh, spin-polarised): 40 s on 16 vCPUs (AMD EPYC)."]}}